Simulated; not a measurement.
{"material": "Ir(111) on Sn-ended Ti₂SnC(0001) (211 MAX structure)", "family": "metal films on ceramics with which they would react", "design": {"metal": "Ir(111)", "substrate": "Ti2SnC(0001):Sn"}, "interface": "Ir(111) on Sn-ended Ti₂SnC(0001) (211 MAX structure)", "metal_structure": "fcc", "model": "A clean film on a clean face, at 0 K. It is strained to a common cell with at least six of its atoms to a layer, and never to a smaller one or a multiple of that, even where the two lattices match, so it usually meets the face at many different sites. The work of adhesion is the work to part them, or twice the metal's surface energy if that is less. The contact angle follows from it by the Young–Dupré equation.", "method": "r²SCAN+rVV10 with PAW at 450 eV, in the DFT code. The learned potential PET-MAD searched for the face's reconstruction and the film's placing, and DFT relaxed the lowest that it found, with the ceramic's lower half held and the film's outer layers rigid. There is no dipole correction. Each material's crystal and surface energy, and an insulator's band edges, were calculated once beforehand, and aren't among this design's timed runs.", "check_against_measurements": {"summary": "This method failed its check. On 45 pairs that would react, changes in the work of adhesion were 1.3 J/m² from those of liquid drops, mostly read at second hand, where 0.45 was allowed and predicting none gives 0.94. Under half of the large changes had the right sign. The drops' works were divided by 0.78, for temperature. A real drop lies on the products of its reaction, while this film lies on the unreacted crystal. The angle was not scored, and the height and any barrier are unchecked.", "properties": {}}, "known_limit": "The work to part is the strained film's, while the metal's surface energy is the unstrained one. The contact angle, the cap on the work of adhesion and any interface energy therefore mix the two, and may be biased where the strain changes the film's area by over 5%, as it does in this cell. The size of that bias wasn't calculated.", "warnings": ["This face's ending names its highest atoms, or an ionic crystal's highest cation, which needn't make up its whole outer plane."], "work_of_adhesion_J_per_m2": 3.65, "work_to_part_J_per_m2": 3.65, "work_to_part_before_sides_relax_J_per_m2": 3.93, "work_to_part_by_PET_MAD_J_per_m2": 2.98, "given_back_as_sides_relax_J_per_m2": {"film": 0.14, "ceramic": 0.13}, "contact_angle_degrees": 75, "metal_surface_energy_J_per_m2": 2.91, "ceramic_surface_energy_mean_of_both_faces_J_per_m2": 2.21, "first_layer_above_highest_ceramic_atom_angstrom": 2.3, "first_layer_to_nearest_ceramic_atom": {"Ir–Ti": {"least_angstrom": 4.46, "mean_angstrom": 4.82, "film_atoms": 9, "film_atoms_near_the_least": 3, "near_means_within_angstrom": 0.35}, "Ir–C": {"least_angstrom": 5.66, "mean_angstrom": 5.9, "film_atoms": 9, "film_atoms_near_the_least": 8, "near_means_within_angstrom": 0.35}, "Ir–Sn": {"least_angstrom": 2.58, "mean_angstrom": 2.66, "film_atoms": 9, "film_atoms_near_the_least": 9, "near_means_within_angstrom": 0.35}}, "in_the_top_angstrom_of_a_cell_of_the_bare_face": "1 Sn", "area_angstrom2": 60.4, "film_principal_strains": [0.0266, 0.0266], "angle_as_laid_between_film_shortest_in_plane_bond_and_face_shortest_repeat_degrees": 19.1, "k_mesh": [4, 4, 1], "crystals": ["Ti₂SnC is indexed in P63/mmc, with a = 3.156 Å, c = 13.692 Å, as DFT relaxed it. It started from the Materials Project's entry mp-3871, which PET-MAD relaxed first."], "structure_relaxed_by_PET_MAD": {"cell_angstrom": [[-1.578, 8.2, 0.0], [-6.312, -5.467, 0.0], [0.0, 0.0, 31.393]], "elements": ["Ti", "Ti", "Ti", "Ti", "Ti", "Ti", "Ti", "C", "C", "C", "C", "C", "C", "C", "Ti", "Ti", "Ti", "Ti", "Ti", "Ti", "Ti", "Sn", "Sn", "Sn", "Sn", "Sn", "Sn", "Sn", "Ti", "Ti", "Ti", "Ti", "Ti", "Ti", "Ti", "C", "C", "C", "C", "C", "C", "C", "Ti", "Ti", "Ti", "Ti", "Ti", "Ti", "Ti", "Sn", "Sn", "Sn", "Sn", "Sn", "Sn", "Sn", "Ir", "Ir", "Ir", "Ir", "Ir", "Ir", "Ir", "Ir", "Ir", "Ir", "Ir", "Ir", "Ir", "Ir", "Ir", "Ir", "Ir", "Ir", "Ir", "Ir", "Ir", "Ir", "Ir", "Ir", "Ir", "Ir", "Ir", "Ir", "Ir", "Ir", "Ir", "Ir", "Ir", "Ir", "Ir", "Ir"], "positions_angstrom": [[-4.734, -0.911, 5.5], [-6.312, 1.822, 5.5], [-3.156, 1.822, 5.5], [-4.734, 4.556, 5.5], [-6.312, -3.644, 5.5], [-1.578, 4.556, 5.5], [-1.578, -0.911, 5.5], [-4.734, -2.733, 6.545], [-6.312, 0.0, 6.545], [-3.156, 0.0, 6.545], [-4.734, 2.733, 6.545], [-7.89, 2.733, 6.545], [-1.578, 2.733, 6.545], [-3.156, 5.467, 6.545], [-3.156, -1.822, 7.696], [-4.734, 0.912, 7.696], [-1.578, 0.912, 7.696], [-3.156, 3.645, 7.696], [-6.312, 3.645, 7.696], [-6.312, -1.822, 7.696], [-1.578, 6.378, 7.696], [-4.734, -0.911, 10.012], [-6.312, 1.822, 10.012], [-3.156, 1.822, 10.012], [-4.734, 4.556, 10.012], [-6.312, -3.644, 10.012], [-1.578, 4.556, 10.012], [-1.578, -0.911, 10.012], [-3.157, -1.822, 12.347], [-4.737, 0.909, 12.348], [-1.581, 0.915, 12.351], [-3.152, 3.642, 12.352], [-6.311, 3.641, 12.348], [-6.319, -1.826, 12.35], [-1.58, 6.38, 12.35], [-4.734, -2.74, 13.469], [-6.322, -0.001, 13.47], [-3.163, -0.001, 13.474], [-4.734, 2.725, 13.472], [0.002, 0.002, 13.472], [-1.58, 2.732, 13.487], [-3.156, 5.47, 13.472], [-4.757, -0.917, 14.57], [-6.314, 1.818, 14.587], [-3.163, 1.817, 14.583], [-4.722, 4.54, 14.571], [-6.307, -3.65, 14.581], [-1.585, 4.564, 14.587], [-1.574, -0.894, 14.577], [-3.177, -1.822, 16.802], [-4.775, 0.855, 16.955], [-1.634, 0.94, 16.985], [-3.095, 3.694, 16.989], [-6.227, 3.627, 16.948], [-6.326, -1.888, 16.95], [-1.612, 6.462, 16.991], [-6.826, 4.443, 19.354], [-2.62, 8.042, 19.322], [-7.87, 9.897, 19.177], [-4.728, 6.252, 19.367], [-3.69, 13.52, 19.327], [-7.33, 7.163, 19.35], [-5.799, 11.729, 19.348], [-3.133, 10.808, 19.203], [-5.234, 8.972, 19.339], [-7.897, 5.642, 21.526], [-3.658, 9.29, 21.52], [-7.352, 2.895, 21.52], [-5.77, 7.468, 21.54], [-3.141, 6.538, 21.536], [-8.404, 8.38, 21.518], [-5.258, 4.73, 21.542], [-4.197, 11.997, 21.523], [-6.309, 10.19, 21.523], [-2.621, 12.32, 23.679], [-4.725, 10.498, 23.679], [-2.095, 9.587, 23.679], [-6.829, 8.676, 23.679], [-4.199, 7.765, 23.679], [-1.569, 6.854, 23.679], [-6.303, 5.943, 23.679], [-3.673, 5.032, 23.679], [-5.777, 3.209, 23.679], [-6.829, 4.424, 25.893], [-2.621, 8.068, 25.893], [-7.881, 9.891, 25.893], [-4.725, 6.246, 25.893], [-3.673, 13.535, 25.893], [-7.355, 7.157, 25.893], [-5.777, 11.713, 25.893], [-3.147, 10.802, 25.893], [-5.251, 8.98, 25.893]]}, "structure_relaxed_by_DFT": {"cell_angstrom": [[-1.578, 8.2, 0.0], [-6.312, -5.467, 0.0], [0.0, 0.0, 31.393]], "elements": ["Ti", "Ti", "Ti", "Ti", "Ti", "Ti", "Ti", "C", "C", "C", "C", "C", "C", "C", "Ti", "Ti", "Ti", "Ti", "Ti", "Ti", "Ti", "Sn", "Sn", "Sn", "Sn", "Sn", "Sn", "Sn", "Ti", "Ti", "Ti", "Ti", "Ti", "Ti", "Ti", "C", "C", "C", "C", "C", "C", "C", "Ti", "Ti", "Ti", "Ti", "Ti", "Ti", "Ti", "Sn", "Sn", "Sn", "Sn", "Sn", "Sn", "Sn", "Ir", "Ir", "Ir", "Ir", "Ir", "Ir", "Ir", "Ir", "Ir", "Ir", "Ir", "Ir", "Ir", "Ir", "Ir", "Ir", "Ir", "Ir", "Ir", "Ir", "Ir", "Ir", "Ir", "Ir", "Ir", "Ir", "Ir", "Ir", "Ir", "Ir", "Ir", "Ir", "Ir", "Ir", "Ir", "Ir"], "positions_angstrom": [[-4.734, -0.911, 5.5], [-6.312, 1.822, 5.5], [-3.156, 1.822, 5.5], [-4.734, 4.556, 5.5], [-6.312, -3.644, 5.5], [-1.578, 4.556, 5.5], [-1.578, -0.911, 5.5], [-4.734, -2.733, 6.545], [-6.312, 0.0, 6.545], [-3.156, 0.0, 6.545], [-4.734, 2.733, 6.545], [-7.89, 2.733, 6.545], [-1.578, 2.733, 6.545], [-3.156, 5.467, 6.545], [-3.156, -1.822, 7.696], [-4.734, 0.912, 7.696], [-1.578, 0.912, 7.696], [-3.156, 3.645, 7.696], [-6.312, 3.645, 7.696], [-6.312, -1.822, 7.696], [-1.578, 6.378, 7.696], [-4.734, -0.911, 10.012], [-6.312, 1.822, 10.012], [-3.156, 1.822, 10.012], [-4.734, 4.556, 10.012], [-6.312, -3.644, 10.012], [-1.578, 4.556, 10.012], [-1.578, -0.911, 10.012], [-3.153, -1.834, 12.329], [-4.737, 0.898, 12.328], [-1.576, 0.905, 12.33], [-3.148, 3.628, 12.329], [-6.308, 3.626, 12.328], [-6.318, -1.837, 12.33], [-1.576, 6.37, 12.33], [-4.731, -2.755, 13.441], [-6.317, -0.013, 13.443], [-3.161, -0.012, 13.445], [-4.731, 2.713, 13.444], [0.005, -0.012, 13.446], [-1.576, 2.72, 13.466], [-3.151, 5.458, 13.445], [-4.749, -0.933, 14.537], [-6.31, 1.805, 14.564], [-3.162, 1.803, 14.555], [-4.721, 4.527, 14.536], [-6.301, -3.667, 14.553], [-1.579, 4.553, 14.558], [-1.574, -0.91, 14.546], [-3.169, -1.86, 16.707], [-4.786, 0.788, 16.89], [-1.675, 0.923, 16.922], [-3.055, 3.684, 16.928], [-6.182, 3.588, 16.903], [-6.301, -1.965, 16.894], [-1.624, 6.458, 16.92], [-6.829, 4.474, 19.279], [-2.613, 8.051, 19.249], [-7.873, 9.911, 19.027], [-4.731, 6.265, 19.286], [-3.714, 13.528, 19.252], [-7.339, 7.182, 19.271], [-5.81, 11.733, 19.268], [-3.145, 10.823, 19.125], [-5.221, 8.971, 19.263], [-7.899, 5.66, 21.422], [-3.655, 9.299, 21.415], [-7.343, 2.911, 21.416], [-5.779, 7.48, 21.439], [-3.142, 6.556, 21.435], [-8.418, 8.398, 21.413], [-5.257, 4.738, 21.442], [-4.206, 12.008, 21.42], [-6.314, 10.189, 21.414], [-2.622, 12.331, 23.568], [-4.726, 10.509, 23.568], [-2.096, 9.598, 23.568], [-6.83, 8.687, 23.568], [-4.2, 7.776, 23.568], [-1.57, 6.864, 23.568], [-6.304, 5.953, 23.568], [-3.674, 5.042, 23.568], [-5.778, 3.22, 23.568], [-6.83, 4.435, 25.782], [-2.622, 8.079, 25.782], [-7.882, 9.901, 25.782], [-4.726, 6.257, 25.782], [-3.674, 13.546, 25.782], [-7.356, 7.168, 25.782], [-5.778, 11.724, 25.782], [-3.148, 10.812, 25.782], [-5.252, 8.99, 25.782]]}, "notes_on_the_results": {"warnings": ["By PET-MAD's energies of known phases, these two would react, by 0.33 eV an atom. This is their contact before any new phase has grown."]}, "run_times": ["search of a film's placings with PET-MAD (92 atoms): 33 s on 16 vCPUs (Intel Xeon).", "r²SCAN+rVV10 relaxation of a slab, 5 runs (36 to 92 atoms): 49 to 359 s each on 16 vCPUs (Intel Xeon)."]}